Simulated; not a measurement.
{"formula": "Zn4B6O12S", "space_group": "I-43m", "property": "core-level shift in X-ray photoemission", "of": {"line": "Zn 2p", "reference": "zinc, in space group 194"}, "method": {"name": "r²SCAN without spin–orbit coupling, with a core electron taken out of one atom in a supercell of 92 atoms, and the valence electrons relaxed (ΔSCF). Our own script subtracts the reference crystal's result", "program": "VASP 6.6.1, with our DFT code and pydefect 0.10.1 for a charged supercell's images", "known_error": "In our tests on 16 lines of oxides with a gap, 11 shifts were 0.4 to 1.5 eV above the measured ones, by 1.1 on average, and the others, which were Ti's and those of the narrow-gap Bi₂O₂Se, were up to 0.8 below them."}, "notes": ["The hole leaves the supercell charged. The screening part includes a correction of +0.66 eV for its periodic images, with the electrons' permittivity of 3.3 that our DFT code gives in r²SCAN.", "Counted from the valence band's top, as the known error's measurements of such crystals are too, a shift tells as much of that top as of the atom's charge. Counted from the Fermi level, as most spectra are, the line would lie higher by up to that top's real distance from the conduction band. The top is r²SCAN's, whose error differs between kinds of state, so a small shift between two crystals with unlike tops may be the functional's.", "A positive shift is a higher binding energy than the reference's. The initial-state part is from the level's depth in the ground state, and the screening part is positive where the hole is screened less well than in the reference. Satellites, vibrations and surfaces are left out.", "The level's depth is from the crystal's own cell, and the screening part from two runs of the supercell with the same settings, with the hole and without. There the hole's atom is a species of its own, and the others may have softer PAW files.", "The reference was calculated at its measured structure.", "The remaining notes are on the crystal's structure and ground state.", "The gap in r²SCAN is typically 20 to 30% too narrow, by our tests."], "structure": {"cell": {"a": 7.622}, "sites": [["Zn", "8c", 0.1711, 0.1711, 0.1711], ["B", "12d", 0.25, 0.5, 0], ["O", "24g", 0.1429, 0.1429, 0.425], ["S", "2a", 0, 0, 0]], "relaxed_in": "r²SCAN", "starting_structure": "a measured one from the Crystallography Open Database"}, "values": {"binding_energy_from_the_valence_band_top_eV": 1019.7, "binding_energy_shift_eV": -2.1, "initial_state_part_eV": -4.32, "screening_part_eV": 2.23, "counted_from": "the valence band's top", "reference_counted_from": "the Fermi level"}, "ground_state": {"method": "r²SCAN", "program": "our DFT code", "energy_above_hull_meV_per_atom": 0, "magnetic_order": "none"}, "run_times": {"this_property": ["Our DFT code, r²SCAN DFPT permittivity and Born charges with their ground state (23 atoms, 4×4×4 k-mesh): 33 s on 16 vCPUs (Intel Xeon).", "pydefect, image-charge correction: 2 s on 4 vCPUs (AMD EPYC).", "Its runs, timed or not, include those on its reference."]}}